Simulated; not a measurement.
{"formula": "Li4Ni3Cr3Te2O16", "space_group": "Cm", "property": "magnetic ground state among collinear orders", "method": {"name": "r²SCAN+U (U = 2.4 eV on Ni and 1 eV on Cr)", "program": "dft", "known_error": "On oxides and halides with a U in our tests, it told rightly whether a magnet has a net moment or is an antiferromagnet in 158 of 184, missed measured ordered moments by 0.3 μB on average, and gave an order to 10 of 11 that really have none. Its competing phases and elements may have used any of our builds. Put on one zero, their energies agreed within 0.13 meV per atom in nine of ten, but about one magnetic run in fifty ended in another state."}, "notes": ["The moments are spins alone, and a site's is that within a sphere whose radius is about 0.4 of its atom's shortest bond.", "A label such as Ni1 counts that element's sites, in the structure's order.", "The values with spin–orbit coupling rest on a further run, with no atom moved and the spins started along c. All the others leave it out.", "Moments that are too large can reverse the polarisation's sign, as they do in iron."], "caution": "Some of these results are doubtful; see the notes after them.", "structure": {"cell": {"a": 10.144, "b": 5.852, "c": 9.523, "beta": 90.85}, "sites": [["Li", "2a", 0, 0, 0], ["Li", "2a", 0.0029, 0, 0.5049], ["Li", "2a", 0.3352, 0, 0.5811], ["Li", "2a", 0.6672, 0, 0.0795], ["Ni", "2a", 0.1689, 0, 0.2776], ["Ni", "4b", 0.0833, 0.256, 0.7778], ["Cr", "2a", 0.8269, 0, 0.7756], ["Cr", "4b", 0.4125, 0.2452, 0.2768], ["Te", "2a", 0.3291, 0, 0.0046], ["Te", "2a", 0.6636, 0, 0.5064], ["O", "2a", 0.1665, 0, 0.9026], ["O", "2a", 0.3381, 0, 0.3804], ["O", "2a", 0.4795, 0, 0.146], ["O", "2a", 0.5187, 0, 0.637], ["O", "2a", 0.6714, 0, 0.8798], ["O", "2a", 0.8279, 0, 0.3944], ["O", "2a", 0.9938, 0, 0.1867], ["O", "2a", 0.9937, 0, 0.6908], ["O", "4b", 0.0821, 0.2557, 0.3992], ["O", "4b", 0.2455, 0.2814, 0.6379], ["O", "4b", 0.2621, 0.2256, 0.1405], ["O", "4b", 0.4102, 0.2439, 0.8996]], "relaxed_in": "r²SCAN+U (U = 2.4 eV on Ni and 1 eV on Cr)", "starting_structure": "a calculated one from the Materials Project"}, "values": {"magnetic_order": "ferrimagnetic", "kind_of_order_is_decided_in_this_method": false, "net_moment_μB_per_formula_unit": 1.43, "magnetisation_T": 0.059, "site_moments_μB": {"Ni1": 1.63, "Ni2": -1.56, "Cr1": -2.2, "Cr2": 2.32, "O1": -0.04, "O4": -0.05, "O7": 0.03, "O9": 0.04, "O10": -0.04, "O11": 0.03, "O12": -0.03}, "spin_polarisation_at_fermi_level_percent": -10, "with_spin_orbit": {"sizes_of_spin_moments_μB": {"Ni": 1.58, "Cr": {"from": 2.2, "to": 2.32}}, "net_spin_moment_μB_per_formula_unit": 1.44}, "without_it_on_the_same_k_points": {"sizes_of_spin_moments_μB": {"Ni": 1.58, "Cr": {"from": 2.2, "to": 2.32}}, "net_spin_moment_μB_per_formula_unit": 1.44}, "list_of_orders": [{"order": "the ground state's order (spins opposed in none of the Cr1–Ni2 pairs at 2.85 Å, none of the Cr2–Ni1 pairs at 2.86 Å, all of the Ni1–Ni2 pairs at 5.05 Å and all of the Cr2–Ni2 pairs at 5.05 Å)", "energy_meV_per_magnetic_atom": -1.6}, {"order": "spins opposed in none of the Cr1–Ni2 pairs at 2.85 Å, none of the Cr2–Ni1 pairs at 2.86 Å, all of the Ni1–Ni2 pairs at 5.05 Å and none of the Cr2–Ni2 pairs at 5.05 Å", "energy_meV_per_magnetic_atom": -1.2}, {"order": "spins opposed in none of the Cr1–Ni2 pairs at 2.85 Å, none of the Cr2–Ni1 pairs at 2.86 Å, none of the Ni1–Ni2 pairs at 5.05 Å and all of the Cr2–Ni2 pairs at 5.05 Å", "energy_meV_per_magnetic_atom": -0.4}, {"order": "parallel spins", "energy_meV_per_magnetic_atom": 0}, {"order": "spins opposed in all of the Cr1–Ni2 pairs at 2.85 Å, none of the Cr2–Ni1 pairs at 2.86 Å, none of the Ni1–Ni2 pairs at 5.05 Å and none of the Cr2–Ni2 pairs at 5.05 Å", "energy_meV_per_magnetic_atom": 13.3}, {"order": "Cr opposed to Ni (spins opposed in all of the Cr1–Ni2 pairs at 2.85 Å, all of the Cr2–Ni1 pairs at 2.86 Å, none of the Ni1–Ni2 pairs at 5.05 Å and all of the Cr2–Ni2 pairs at 5.05 Å)", "energy_meV_per_magnetic_atom": 36}]}, "ground_state": {"method": "r²SCAN+U", "program": "dft", "energy_above_hull_meV_per_atom": 19}, "notes_on_the_results": {"notes": ["By their coarse meshes of k-points, the list's energies can be several meV off.", "The polarisation is averaged over about 0.1 eV, and is negative since it favours the minority spin.", "The magnetic order is undecided, since the lowest states are too close to rank with confidence. One of them has a net moment of 14.0 μB per formula unit, and the values are for another. Spins are parallel out to 3.00 Å, and opposed in all of the Cr2–Ni2 pairs at 5.05 Å and in all of the Ni1–Ni2 pairs at 5.05 Å.", "This is the lowest state found from 48 collinear starts. The list's distances and energies, per Ni or Cr atom, are from rougher runs with fewer k-points, on the structure relaxed from parallel spins. With the full k-points, and relaxed only where that promised a gain, this state lies 1.6 meV per Ni or Cr atom below parallel spins. Relaxing this order promised next to no gain, so its structure is the one to which the parallel start relaxed. The list leaves out further states, from +2.0 up.", "The electrons with a U may settle in several states, and this is the lowest that a search found in this cell.", "The ground state's Fermi level lies about 0.5 eV below a gap of about 1.1 eV, with 1 hole between them for every 28 atoms. It isn't a half-metal: the majority spin has a gap of 1.39 eV, but the Fermi level lies 0.19 eV below it.", "The crystal comes out as a metal with its U, which suits insulators: a U favours moments, and an order of charges or orbitals that would open a gap can be missed."]}}